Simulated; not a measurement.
{"formula": "Ba8Ag2Ga", "space_group": "Cm", "property": "Bader charges", "method": {"name": "r²SCAN, with Bader's analysis of the density", "program": "our DFT code", "known_error": "In our tests on over 100 crystals, our DFT code's and VASP's mean charges of an element differed by 0.01 e in the median, and by about 0.3 e at most, in perchlorates, where our DFT code's match a calculation with all the electrons."}, "notes": ["Sites are numbered by element in the order of the structure's list, and are given only where an element's atoms differ by 0.05 e or more.", "A Bader charge is not an oxidation state: in a salt it's usually smaller, and in an alloy it also counts how the atoms share the space.", "Our own script averages the atoms' charges, and gives any maximum of the density on a bond between two like atoms of a non-metal or metalloid to those atoms.", "Electrons between the atoms, as in an electride, count as an atom's unless the density has a maximum there.", "The remaining notes are on the crystal's structure and ground state.", "r²SCAN can give a metal moments that are too large, or that the real one lacks, and can choose the wrong order."], "caution": "The crystal's structure or ground state is in some doubt; see the notes after the results.", "values": {"mean_charges_e": {"Ba": 0.69, "Ag": -1.73, "Ga": -2.09}, "charges_of_unlike_sites_e": {"Ba1": 0.9, "Ba2": 0.82, "Ba3": 0.62, "Ba4": 0.64, "Ba5": 0.66}, "mean_basin_volumes_Å3": {"Ba": 47.7, "Ag": 54.9, "Ga": 57.3}}, "structure": {"cell": {"a": 10.157, "b": 14.428, "c": 7.857, "beta": 107.6}, "sites": [["Ba", "2a", 0, 0, 0], ["Ba", "2a", 0.2899, 0, 0.6013], ["Ba", "4b", 0.1361, 0.3074, 0.777], ["Ba", "4b", 0.3514, 0.3664, 0.3987], ["Ba", "4b", 0.4332, 0.1408, 0.1514], ["Ag", "4b", 0.1515, 0.179, 0.3069], ["Ga", "2a", 0.6612, 0, 0.0396]], "relaxed_in": "r²SCAN", "starting_structure": "a calculated one from the Alexandria database"}, "ground_state": {"method": "r²SCAN", "program": "our DFT code", "energy_above_hull_meV_per_atom": 67, "magnetic_order": "ferromagnetic", "kind_of_order_is_decided_in_this_method": false}, "notes_on_the_results": {"notes": ["The remaining notes are on the crystal's structure and ground state.", "The magnetic order is undecided, since no order with opposed spins was tried."]}, "run_times": {"this_property": ["Our DFT code, r²SCAN single point with Bader charges (11 atoms, 160 k-points, spin-polarised): 14 min on 16 vCPUs (Intel Xeon)."]}}